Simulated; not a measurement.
{"formula": "SrZnF4", "space_group": "I4_1/a", "property": "point defect", "of": {"defect": "Li on Sr's site"}, "method": {"name": "HSE06 supercell at one k-point, with the atoms held where r²SCAN left them after a search in PBEsol, and corrected for its size", "program": "VASP 6.6.1, with our DFT code for the band gap and the permittivities, and pydefect 0.10.1 for the correction"}, "notes": ["Charges from +3 to −1 were calculated, in a supercell of 60 atoms whose images lie 10.4 Å apart. There, at one mean-value k-point, away from Γ, VASP relaxed 22 defect structures with PBEsol, and then, with r²SCAN, the best at each charge that the defect held. A relaxation stops, often at its first step in the second functional, once it is predicted to gain under 4 meV more in the first or 8 meV in the second, and that gain is counted. One that runs out of steps may have up to 50 meV left. The size correction (after Kumagai and Oba) uses a static permittivity of 8.0 to 11.6 by axis.", "This Li has no valence electron left to give once the defect's charge is −1, so at +1 the further holes are on the host's atoms. Only the nearest neighbours are listed, so longer bonds may be left out.", "The remaining notes are on the crystal's structure and ground state.", "The gap of a halide in r²SCAN is typically 25 to 35% too narrow, by our tests."], "caution": "Some of these results are doubtful; see the notes after them.", "structure": {"origin_choice": 2, "cell": {"a": 5.445, "c": 11.635}, "sites": [["Sr", "4a", 0, 0.25, 0.125], ["Zn", "4b", 0, 0.25, 0.625], ["F", "16f", 0.1638, -0.0036, 0.7103]], "relaxed_in": "r²SCAN", "starting_structure": "a measured one from the Crystallography Open Database"}, "values": {"host_band_gap_eV": 7.6, "stable_charges": [1, 0, -1], "transition_levels": [{"charges": "+1/0", "above_valence_band_eV": 0.61, "below_conduction_band_eV": 7.0}, {"charges": "0/-1", "above_valence_band_eV": 0.89, "below_conduction_band_eV": 6.71}]}, "ground_state": {"method": "r²SCAN", "program": "our DFT code", "energy_above_hull_meV_per_atom": 17, "magnetic_order": "none"}, "notes_on_the_results": {"notes": ["VASP then ran HSE06 on three of the defect's structures and on the perfect cell, with the atoms held. Those are the states that were stable in r²SCAN or might become so, and the hybrid hasn't tested any other charge. The valence-band top is the perfect cell's highest level, moved by r²SCAN's step from its k-point to the true top, and the gap of 7.6 eV is HSE06's by our DFT code.", "As the Fermi level rises through the gap, the defect's charge goes from +1 to 0, then −1. (+1/0) lies 0.61 eV above the valence-band top and 7.00 eV below the conduction-band bottom. (0/−1) lies 0.89 eV above the valence-band top and 6.71 eV below the conduction-band bottom.", "Counting from the valence-band top, the study from r²SCAN's energies, in the same gap, has (+1/0) at 0.89 eV; (0/−1) at 0.97 eV.", "At a charge of −1, it has 4 F at 1.92 to 2.13 Å, where Sr had 8 F at 2.48 to 2.50 Å (of which 4 F are now 3.22 to 3.48 Å away), and lies 0.9 Å off the site. At a charge of 0, with one unpaired electron and 98% of the atoms' spin on two F, it has 5 F at 1.93 to 2.39 Å, where Sr had 8 F at 2.48 to 2.50 Å (of which 3 F are now 2.78 to 3.39 Å away), and lies 0.8 Å off the site, and one F atom has moved 1.0 Å towards the defect's site. At a charge of +1, it has 5 F at 1.90 to 2.20 Å, where Sr had 8 F at 2.48 to 2.50 Å (of which 3 F are now 2.76 to 3.38 Å away), and lies 0.9 Å off the site, and one F atom has moved 1.5 Å towards the defect's site, and two F have formed a bond of 1.67 Å.", "At a charge of +1, HSE06 leaves a force of 1.6 eV/Å, net of any in the perfect cell, on an atom, so that state might gain up to some tenths of an eV by relaxing.", "In the study in r²SCAN, the last hole at a charge of +1 is bound hardly more deeply, if at all, than one that traps itself in the perfect crystal, which gains 1.53 eV with its self-interaction avoided. So it may belong or pass to the host, and that charge may not be stable. HSE06 often makes so wide a gap too narrow, by a few tenths of an eV or, in the widest, by over 2 eV, so levels may lie further from one edge or both than is given, and one just inside the true gap may be missed.", "Another form of this crystal is 2 meV per atom lower, so this one may be unstable to a distortion that this supercell can't hold."], "on_the_method": {"known_error": "Only two deep acceptors' levels were checked, which were 0.06 and 0.13 eV deeper than measured."}}, "run_times": {"this_property": ["Our DFT code, r²SCAN single point (12 atoms, 75 k-points): 8 s on 4 vCPUs (AMD EPYC).", "Our DFT code, HSE06 single point with band energies (12 atoms, 32 k-points, bands at 1 k-point): 25 s on 16 vCPUs (AMD EPYC).", "Our DFT code, r²SCAN single point with band energies (12 atoms, 128 k-points, bands at 4 k-points): 9 s on 4 vCPUs (AMD EPYC).", "Our DFT code, r²SCAN DFPT Γ-point phonons, permittivity and Born charges with their ground state (12 atoms, 75 k-points, further k-points of its own for the field's response): 16 s on 16 vCPUs (AMD EPYC).", "pydefect, finite-size charge corrections, 24 runs: 1 to 3 s each on 4 vCPUs, summing to 55 s.", "Its runs, timed or not, include those on the perfect crystal, and the semilocal search for the defect's structures."]}}